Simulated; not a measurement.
{"formula": "GdB6", "space_group": "Pm-3m", "property": "orbital make-up of the electronic states", "method": {"name": "r²SCAN, with Löwdin's projections of the states", "program": "our DFT code", "known_error": "In our tests on 61 crystals, our DFT code and VASP agreed within 0.05 eV on a centre and 1 point on a share nine times in ten, but another choice of orbitals often changes a share by 10 to 60% of itself, and typically moves a centre by 0.1 eV, or by 0.3 for an early metal's d and 0.7 for a metal's p."}, "notes": ["Our DFT code projects the states on free atoms' orbitals, made orthogonal by Löwdin's method, and our own script averages over energy, so counts and shares are approximate.", "A shell's centre is the mean energy of the middle 80% of its filled states, over all its element's atoms, and its marks are the means around their 10% and 90% points. Its count includes its share of the bonds, so a formally empty shell has one too.", "r²SCAN puts Gd's filled 4f states about 3 eV too high, and its empty ones too low.", "Energies are from the Fermi level, and states are counted down to −12 eV, or −17 for Gd 5d and B 2p. A shell may have gaps between its marks, so its centre is a mean and needn't be a level. Weight in a distant band can pull a mark far out, and the centre too.", "Densities of states are of both spins, and are converged to about 5%, except beside narrow peaks and in dips. Those at the Fermi level are averaged over about 0.1 eV, so beside a steep edge they take in its tail.", "The rest of the states lies in shells that aren't named, such as most elements' outer s, or in no orbital, as between the atoms. Most metals' empty p shells aren't projected on, so their neighbours' counts and shares take in part of that weight.", "The d shell of Gd is wide enough to take in part of the neighbours' states, so its weight in the filled states and at the Fermi level can be too high.", "These states are calculated without spin–orbit coupling, which would split Gd 4f.", "The remaining notes are on the crystal's structure and ground state.", "r²SCAN can choose the wrong magnetic order in a metal."], "structure": {"cell": {"a": 4.1}, "sites": [["Gd", "1a", 0, 0, 0], ["B", "6f", 0.1991, 0.5, 0.5]], "relaxed_in": "r²SCAN", "starting_structure": "a measured one from the Crystallography Open Database"}, "values": {"filled_shells": {"Gd 5d": {"electrons_per_atom": 1.6, "centre_eV": -4.78, "lower_mark_eV": -10.4, "upper_mark_eV": -0.5}, "Gd 4f": {"electrons_per_atom": 7.1, "centre_eV": -6.23, "lower_mark_eV": -6.3, "upper_mark_eV": -6.0}, "B 2p": {"electrons_per_atom": 2.5, "centre_eV": -6.08, "lower_mark_eV": -12.3, "upper_mark_eV": -2.8}}, "states_at_the_fermi_level_per_eV_per_atom": 0.15, "mean_states_per_eV_per_atom_in_ranges_from_the_fermi_level": {"−1.5 to 0 eV": 0.082, "−0.3 to 0 eV": 0.14, "0 to 0.3 eV": 0.17, "0 to 1.5 eV": 0.75}, "shares_at_the_fermi_level_percent": {"B 2p": 37, "Gd 5d": 33, "Gd 4f": 26, "the rest": 4}, "states_at_the_fermi_level_per_eV_per_atom_of_its_element": {"Gd 5d": 0.35, "Gd 4f": 0.28, "B 2p": 0.066}}, "ground_state": {"method": "r²SCAN", "program": "our DFT code", "energy_above_hull_meV_per_atom": 0, "magnetic_order": "antiferromagnetic"}, "notes_on_the_results": {"notes": ["Within 1.5 eV of the Fermi level the density of states, per eV and atom and averaged over about 0.1 eV, is highest (3.09) at +0.80 eV. It stays above half of that from +0.68 to +0.93 eV. Within 1.5 eV of the Fermi level it is lowest (0.047) at −1.35 eV."]}, "run_times": {"this_property": ["Our DFT code, r²SCAN single point with density of states (14 atoms, 324 k-points, 2,304-point k-mesh for the density of states, spin-polarised): 22 s on 16 vCPUs (AMD EPYC)."]}}